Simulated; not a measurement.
{"formula": "Sr3Pd2Cu3", "space_group": "Cmcm", "property": "relaxed structure and formation energy", "method": {"name": "r²SCAN", "program": "dft", "known_error": "On alloys and other crystals with few anions or none in our tests, it missed measured formation enthalpies by 0.05 eV per atom and volumes by 1.5% on average. Its competing phases and elements may have used any of our builds. Put on one zero, their energies agreed within 0.13 meV per atom in nine of ten, but about one magnetic run in fifty ended in another state."}, "notes": ["A learned potential took the relaxation's first steps, and DFT finished it. No distortion of lower symmetry was looked for, except any that an order of spins or orbitals brings, so the crystal may be unstable against one.", "The hull is built from a list of measured and predicted phases of these elements, in the same method. Most of those were relaxed by a learned potential and then loosely by DFT, which in a few left the potential's cell as it was.", "In our tests the cohesive energies of 22 transition metals missed by 0.4 eV per atom on average, and a compound carries its elements' errors in proportion.", "The states at the Fermi level are averaged over about 0.1 eV.", "A label such as Sr1 counts that element's sites, in the structure's order.", "The formation energy is relative to fcc Sr (ferromagnetic in r²SCAN, unlike the real metal; the moments lower that metal by about 8 meV per Sr atom), fcc Pd (ferromagnetic in r²SCAN, unlike the real metal; the moments lower that metal by about 10 meV per Pd atom) and fcc Cu.", "Our list of phases has no other structure of this formula, so none was compared."], "structure": {"cell": {"a": 4.321, "b": 11.142, "c": 15.971}, "sites": [["Sr", "4c", 0, 0.0735, 0.25], ["Sr", "8f", 0, 0.3603, 0.0877], ["Pd", "8f", 0, 0.3473, 0.6165], ["Cu", "4c", 0, 0.7784, 0.25], ["Cu", "8f", 0, 0.0742, 0.0541]], "relaxed_in": "r²SCAN", "before_relaxation": {"source": "a calculated one from the Alexandria database", "space_group": "Cmcm", "cell": {"a": 4.376, "b": 11.192, "c": 16.125}, "sites": [["Sr", "4c", 0, 0.0773, 0.25], ["Sr", "8f", 0, 0.3621, 0.0873], ["Pd", "8f", 0, 0.3452, 0.6165], ["Cu", "4c", 0, 0.7839, 0.25], ["Cu", "8f", 0, 0.0754, 0.0542]]}}, "values": {"formation_energy_eV_per_atom": -0.297, "energy_above_hull_meV_per_atom": 44, "cohesive_energy_eV_per_atom": 3.46, "band_gap_eV": 0.0, "states_at_fermi_level_per_eV_per_atom": 0.35, "unenhanced_sommerfeld_coefficient_mJ_per_K2_per_mol_of_atoms": 0.81, "density_g_per_cm3": 5.76, "volume_Å3_per_atom": 24.03, "magnetic_order": "none", "dimensions_of_bonding": 3, "is_polar": false, "nearest_neighbours_Å": {"Cu–Cu": 2.39, "Pd–Cu": 2.53, "Sr–Cu": 3.13, "Sr–Pd": 3.16}, "neighbours": {"Sr1": "5 Cu (2 at 3.13, 2 at 3.14 and 1 at 3.29 Å) and 4 Pd at 3.16 Å", "Sr2": "4 Pd (2 at 3.20, 1 at 3.26 and 1 at 3.29 Å) and 7 Cu at 3.21 to 3.50 Å", "Pd": "3 Cu (2 at 2.53 and 1 at 2.55 Å) and 6 Sr at 3.16 to 3.29 Å", "Cu1": "2 Pd at 2.55 Å (113° apart) and 7 Sr (2 at 3.14, 1 at 3.29 and 4 at 3.50 Å)", "Cu2": "1 Cu at 2.39 Å, 2 Pd at 2.53 Å and 6 Sr at 3.13 to 3.26 Å"}, "lowest_mixture_of_other_formulas": [{"formula": "Sr3Pd2", "space_group": "R-3", "share_of_atoms": 0.481, "formation_energy_eV_per_atom": -0.538, "structure_is_by_analogy": true}, {"formula": "SrCu13", "space_group": "Fm-3c", "share_of_atoms": 0.404, "formation_energy_eV_per_atom": -0.031, "structure_is_by_analogy": true}, {"formula": "SrPd", "space_group": "Cmcm", "share_of_atoms": 0.115, "formation_energy_eV_per_atom": -0.606, "structure_is_from": "the Materials Project"}], "energy_above_that_mixture_meV_per_atom": 44}, "notes_on_the_results": {"notes": ["The relaxed crystal is itself among the listed phases, one from Alexandria.", "No lower state came from starting with parallel spins."]}, "run_times": {"relaxation_and_ground_state": ["The learned potential PET-MAD, first guess at the structure, which DFT may not use (16 atoms): 18 s on 4 vCPUs (Intel Xeon).", "r²SCAN single point, 5 runs (16 atoms): from 29 s (96 k-points, light settings) to 50 s (288 k-points) on 4 vCPUs (Intel Xeon), summing to 3.6 min.", "r²SCAN relaxation, 2 runs (16 atoms, 4 steps): 61 s (288 k-points) and 83 s (120 k-points) on 4 vCPUs.", "r²SCAN single point with band energies (16 atoms, 120 k-points, bands at 130 k-points): 90 s on 4 vCPUs (Intel Xeon Platinum 8488C).", "Together these used 31 vCPU-minutes."]}}